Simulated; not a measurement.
{"formula": "Ga3VO7", "space_group": "R3m", "property": "refractive index and optical absorption", "method": {"name": "r²SCAN by independent particles, moved to HSE06's gap, without excitons, local fields, phonons or spin–orbit coupling", "program": "dft", "known_error": "In our tests on 54 crystals with direct gaps over 1.2 eV, it missed the refractive index measured below the gap by 3% on average, while Abbe numbers were about a quarter too high, and absorption near the edge was often only half the measured."}, "notes": ["The onsets share the error of HSE06's gap. In our tests on 35 oxides of early transition metals to which it gave over 4 eV, HSE06's gap was always wider than the measured one, mostly an edge of absorption, by 1.0 eV on average.", "Coordinates of k are in the reciprocal axes of the conventional cell.", "The remaining notes are on the crystal's structure and ground state.", "In our tests on thirteen oxides of pentavalent V, the gap in r²SCAN was from 13% narrower than the measured one to 30% wider, and more often wider."], "values": {"refractive_index_at_long_wavelengths": 1.94, "electronic_permittivity": 3.77, "refractive_index_at_589_nm": 1.98, "refractive_index_at_589_nm_by_polarisation": {"across c": 2.01, "along c": 1.94}, "birefringence_at_long_wavelengths": 0.061, "birefringence_at_589_nm": 0.067, "abbe_number": 30, "onset_of_direct_absorption_at_1_per_μm_eV": 5.02, "onset_above_band_gap_eV": 0.03, "onset_of_direct_absorption_at_10_per_μm_eV": 5.1, "direct_absorption_at_589_nm_per_μm": 0, "efficiency_of_an_ideal_solar_cell_0.5_μm_thick_by_direct_absorption_percent": 0.0}, "structure": {"cell": {"a": 8.073, "c": 6.94}, "sites": [["Ga", "9b", 0.1253, 0.8747, 0], ["V", "3a", 0, 0, 0.5941], ["O", "3a", 0, 0, 0.8522], ["O", "9b", 0.2031, 0.7969, 0.7739], ["O", "9b", 0.2201, 0.7799, 0.1872]], "relaxed_in": "r²SCAN", "starting_structure": "a calculated one, made by putting other elements into a structure from the Materials Project or the Crystallography Open Database and relaxing it with the learned potential PET-OMat"}, "ground_state": {"method": "r²SCAN", "program": "dft", "energy_above_hull_meV_per_atom": 22, "magnetic_order": "none"}, "notes_on_the_results": {"notes": ["Every transition is moved up by 1.27 eV, which makes the least direct gap 5.01 eV, as in HSE06. That is also its band gap, to within 0.02 eV.", "The transition across r²SCAN's least direct gap, at the zone-boundary point k = (0.5, 0, 0.5), is weak: its Kane energy 2|p|²/m is 0.06 eV, as a mean over polarisations (0.09 across c and 0.00 along c). The first transition at that point whose mean Kane energy is 1 eV or more lies 2.38 eV higher. But absorption is strong just above that gap, so the transition across the least direct gap doesn't describe the edge.", "The polarisations' onsets lie close together: their spread, from where one reaches 1 per μm to where all do, is 0.02 eV.", "Up to 12 eV, the mean ε₂, smoothed, has peaks of 3.5 at 6.2 eV, 5.7 at 7.3 eV, 5.4 at 8.1 eV and 3.0 at 11.4 eV."]}, "run_times": {"this_property": ["HSE06 single point with band energies (11 atoms, 54 k-points, bands at 3 k-points): 32 s on 16 vCPUs (AMD EPYC).", "r²SCAN single point with independent-particle optics, 2 runs (11 atoms, 144 k-points): 8 s (1 k-point for the optics, 24 empty bands) and 5.3 min (36 empty bands) on 4 vCPUs (AMD EPYC).", "Together these used 30 vCPU-minutes."]}}